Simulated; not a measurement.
{"step": "Si–O + H₂ → Si–H + H–O", "site": "one of the stack's own Si–O bonds", "place": "0.1 Å into the Si from interface 2, the lower (001) face of Si under HfO₂", "stack": "HfO₂ on Si(001)", "model": "The clean cell has 237 atoms and is 10.9 × 10.9 Å in the plane. It repeats 17 Å of Si and 14 Å of amorphous HfO₂, with no vacuum. The cell is a periodic stack of 17 Å of Si(001), at its own r²SCAN lattice in the plane, and 14 Å of amorphous HfO₂, of about 10.0 g/cm³. The channel's two faces have 24 Si–O and 4 Si–H bonds, and 2 Si–Si between their own atoms. The film has just enough oxygen to close every shell. The learned potentials NEP89 and PET-MAD melted the film and cooled it over about 160 ps, with restraints that kept the faces' chosen bonds, the layers and a small dipole, and kept it from crystallising. It was chosen from several such quenches for a clean gap and a weak field in the channel, in r²SCAN. r²SCAN made and undid 24 defects in it, to let it settle, and relaxed its atoms and its period. A real interface has many local structures, and this is only one model.", "method": "Plane-wave PAW DFT in our DFT code, with waves that fade out about a cutoff of 510 eV and end at 561, the one k-point (¼, ¼, ¼) and 0.01 eV of Gaussian smearing. A model of springs sketched routes for this step, with its possible partners and the sides from which they meet. A learned potential followed those, and proposed 3 routes. The meta-GGA r²SCAN took a single point at each one's top, and relaxed the ends of each, with all atoms free in a fixed lattice. It ran a climbing-image nudged elastic band of five inner images on 2 of them, and the one with about the lowest top is given, with a preference for the named bonds and for low ends. The screened hybrid HSE06 then relaxed that route's ends and band again. The values in the double range-separated hybrid HISS are single points on HSE06's structures. The values in r²SCAN+rVV10 and the GGA RPBE are single points on r²SCAN's structures. The periodic images of each stage's fitted dipole are removed by this study's own model of layered dielectrics. Every functional's start, top and end were solved with a search for lower electronic states. This is one step at one site of one model, and another mechanism can be lower. The energies have no vibrations, tunnelling or temperature.", "known_errors": "Against 10 measured activation energies of H₂'s reaction with dangling bonds and of the H's loss, with zero-point terms, HSE06 was 0.35 eV off on average (16% of their size). That missed our marks, but beat predicting no change between like cases. The others' mean misses were: HISS 0.36 eV (17%), r²SCAN 0.39 eV (18%). At the Si and Ge of a channel, its barriers counted from H₂ in the gas were on average 0.33 eV too low (21%), and its energies to free an H atom 0.48 eV too high (18%). Some of the measured barriers count from H₂ dissolved in the oxide, which could move that first error by 0.1 eV (6%) either way. Those are all in Si, SiGe, SiC or SiO₂, and no other material's, passivant's or step's energy was checked. In 162 cases drawn at random, a wider search from another seed found a top over 0.1 eV lower in r²SCAN for 11, by up to 1.05 eV (65% of its barrier). In 124 cases, VASP's r²SCAN barrier on the same structures differed by 0.01 eV on average (0.9%).", "notes": ["In r²SCAN another route's end, with the products placed otherwise, lies 0.86 eV under this one's, so the barrier from there is that much higher."], "conventions": "The reaction energy is the end's less the start's. Each is this route's own local minimum, with the reactants or the products side by side, and their lowest form can lie well under it. Atoms keep their numbers in the clean stack, but for added ones and the site's own H, which follow those, and z runs across the layers. Each near atom is given in one periodic image, so a bond may cross the cell's edge. An IAO charge is an atom's charge in our DFT code's intrinsic atomic orbitals.", "bonds_in_HSE06": {"broken": ["Si8–O116", "H238–H239"], "formed": ["Si8–H238", "O116–H239", "Hf179–O181"]}, "barrier_eV": {"HSE06": 2.34, "HISS": 2.5, "r²SCAN": 2.3, "r²SCAN+rVV10": 2.28, "RPBE": 2.26}, "reverse_barrier_eV": {"HSE06": 0.75, "HISS": 0.83, "r²SCAN": 0.66, "r²SCAN+rVV10": 0.65, "RPBE": 0.56}, "reaction_energy_eV": {"HSE06": 1.6, "HISS": 1.67, "r²SCAN": 1.64, "r²SCAN+rVV10": 1.63, "RPBE": 1.7}, "eV over the neutral site alone and H₂ in the gas": {"start": {"HSE06": 0.27, "HISS": 0.23, "r²SCAN": 0.23, "r²SCAN+rVV10": 0.13, "RPBE": 0.55}, "top": {"HSE06": 2.62, "HISS": 2.73, "r²SCAN": 2.54, "r²SCAN+rVV10": 2.41, "RPBE": 2.8}, "end": {"HSE06": 1.87, "HISS": 1.9, "r²SCAN": 1.88, "r²SCAN+rVV10": 1.77, "RPBE": 2.24}}, "agreement_of_the_functionals": {"spread_of_the_barrier": "0.24 eV, or 10% of HSE06's barrier", "all_give_the_reaction_energy_one_sign": true}, "paths": {"HSE06": {"distance_along_it_angstrom": [0.0, 1.0, 2.67, 3.88, 5.1, 5.95, 7.02], "uncorrected_energy_eV": [0.0, 0.03, 0.26, 1.42, 2.37, 1.87, 1.6], "lengths_angstrom": {"Si8–O116": [1.7, 1.7, 1.72, 2.11, 2.72, 2.84, 2.91], "Si8–H238": [3.62, 3.89, 2.97, 2.4, 1.81, 1.54, 1.54], "O116–H239": [3.2, 2.94, 2.23, 1.86, 1.48, 1.02, 1.0], "Hf179–O181": [2.97, 2.98, 2.63, 2.44, 2.38, 2.46, 2.47], "H238–H239": [0.75, 0.75, 0.74, 0.75, 0.82, 1.14, 1.22]}}, "r²SCAN": {"distance_along_it_angstrom": [0.0, 1.05, 2.05, 3.0, 4.16, 5.02, 6.07], "uncorrected_energy_eV": [0.0, 0.08, 0.4, 1.51, 2.32, 1.9, 1.65], "lengths_angstrom": {"Si8–O116": [1.71, 1.72, 1.74, 2.26, 2.74, 2.85, 2.92], "Si8–H238": [3.59, 3.15, 2.74, 2.44, 1.81, 1.55, 1.54], "O116–H239": [3.15, 2.63, 2.17, 1.88, 1.46, 1.03, 1.01], "Hf179–O181": [2.96, 2.78, 2.57, 2.44, 2.4, 2.47, 2.5], "H238–H239": [0.75, 0.74, 0.74, 0.74, 0.83, 1.13, 1.18]}}}, "hydrogen's_vibrations_in_r²SCAN": {"moving_atoms_with_all_others_held": ["H238", "H239"], "harmonic_modes_per_cm": {"start": [155, 321, 354, 446, 603, 4301], "top": ["540i", 642, 916, 1016, 1271, 2977], "end": [579, 760, 1166, 1404, 1855, 2663], "H₂ in the gas": [4437]}, "zero_point_energy_to_add_eV": {"barrier": {"H": 0.04, "D": 0.028}, "top_over_H₂_in_the_gas": {"H": 0.15, "D": 0.1}, "reverse_barrier": {"H": -0.1, "D": -0.07}, "reaction_energy": {"H": 0.139, "D": 0.099}}}, "rates": {"about": "Estimates as (kT/h) exp(−barrier/kT), with any zero-point term above, and with no entropy or tunnelling. They are for atoms that already lie as at that end, so the supply of a reactant isn't in them. A barrier under 0.15 eV has none, nor has a path with no top between its ends, or an end that is held or that lies over a dip. The isotope ratio is from the harmonic partition functions of the modes above. An error of 0.1 eV is a factor of 18 at 125 °C, and of 6 at 400 °C.", "forward at 125 °C": {"log10_per_second": {"HSE06": -17.2, "HISS": -19.2, "r²SCAN": -16.7, "r²SCAN+rVV10": -16.4, "RPBE": -16.2}, "spread_in_decades": 3.0, "rate_over_that_with_D_for_every_moving_H": 1.4}, "forward at 400 °C": {"log10_per_second": {"HSE06": -4.7, "HISS": -5.9, "r²SCAN": -4.4, "r²SCAN+rVV10": -4.2, "RPBE": -4.1}, "spread_in_decades": 1.8, "rate_over_that_with_D_for_every_moving_H": 1.6}, "reverse at 125 °C": {"log10_per_second": {"HSE06": 4.7, "HISS": 3.7, "r²SCAN": 5.8, "r²SCAN+rVV10": 6.0, "RPBE": 7.1}, "spread_in_decades": 3.4, "rate_over_that_with_D_for_every_moving_H": 2.4}, "reverse at 400 °C": {"log10_per_second": {"HSE06": 8.3, "HISS": 7.7, "r²SCAN": 9.0, "r²SCAN+rVV10": 9.0, "RPBE": 9.7}, "spread_in_decades": 2.0, "rate_over_that_with_D_for_every_moving_H": 1.7}}, "electrons_in_HSE06": {"gap of Si, eV": 1.13, "start": {"iao_charges": {"H238": -0.05, "H239": 0.06, "Si8": 1.04, "O116": -0.88}}, "top": {"iao_charges": {"H238": -0.05, "H239": 0.15, "Si8": 0.91, "O116": -0.87}}, "end": {"iao_charges": {"H238": -0.19, "H239": 0.35, "Si8": 0.7, "O116": -0.76}}}, "ends_in_HSE06": {"start": [{"atom": "H238", "bonds_angstrom": {"H239": 0.749}}, {"atom": "H239", "bonds_angstrom": {"H238": 0.749}}, {"atom": "Si8", "bonds_angstrom": {"O126": 1.616, "O116": 1.701, "Si15": 2.385, "Si16": 2.398}, "bond_angles_degrees": [94.2, 103.8, 107.6, 110.3, 117.2, 122.8]}, {"atom": "O116", "bonds_angstrom": {"Si5": 1.666, "Si8": 1.701, "Hf153": 2.528}, "bond_angles_degrees": [90.4, 119.9, 149.5]}], "end": [{"atom": "H238", "bonds_angstrom": {"Si8": 1.544}}, {"atom": "H239", "bonds_angstrom": {"O116": 0.997}}, {"atom": "Si8", "bonds_angstrom": {"H238": 1.544, "O126": 1.622, "Si16": 2.352, "Si15": 2.355}, "bond_angles_degrees": [79.0, 81.7, 106.9, 112.8, 120.9, 126.2]}, {"atom": "O116", "bonds_angstrom": {"H239": 0.997, "Si5": 1.668, "Hf153": 2.173}, "bond_angles_degrees": [104.3, 109.0, 141.7]}]}, "near_atoms_in_HSE06_angstrom": {"start": {"H239": [1.69, 1.89, -0.61], "H238": [1.41, 2.1, 0.06], "O116": [-0.69, -0.21, -0.18], "Si8": [0.46, -1.39, 0.24], "Si5": [-1.81, 0.94, 0.28], "O126": [0.69, -1.87, -1.29], "Hf153": [-0.41, -0.78, -2.63], "O152": [0.17, 1.18, -2.63], "Si13": [-0.66, 2.46, 1.71], "Si16": [2.16, -0.31, 1.54], "Si22": [0.84, 1.09, 2.95], "O123": [-2.33, 1.62, -1.14], "Si15": [-0.49, -2.97, 1.75], "Si12": [-3.24, -0.28, 1.74], "O119": [3.51, 0.92, -1.3], "Si23": [-1.9, -1.65, 3.09], "Hf169": [-1.13, 2.79, -2.52], "O181": [-2.39, -0.8, -2.54], "Si1": [3.91, 0.66, 0.24], "H124": [0.36, 4.03, -0.88], "Si6": [0.21, 4.33, 0.62], "Si31": [-0.51, -0.26, 4.37], "H122": [-4.1, -2.28, -0.58], "O125": [-1.43, -4.38, -0.98], "Hf211": [-3.65, 0.67, -3.01], "Si7": [-1.38, -4.78, 0.58], "O121": [3.0, -4.14, -0.89], "O167": [3.05, 2.13, -3.94], "Si14": [2.11, 5.13, 1.77], "Hf179": [-4.44, -2.61, -3.7]}, "top, those over 0.1 Å from the start": {"H239": [0.0, 0.0, 0.0], "H238": [0.73, 0.16, 0.34], "O116": [-1.3, -0.37, -0.59], "Si8": [0.94, -1.64, 0.29], "Si5": [-2.11, 0.87, 0.09], "O126": [0.75, -1.77, -1.29], "Hf153": [-0.65, -0.79, -2.55], "O152": [0.01, 1.16, -2.57], "Si13": [-0.65, 2.29, 1.53], "Si16": [2.43, -0.43, 1.68], "Si22": [0.88, 0.99, 2.89], "O123": [-2.7, 1.65, -1.26], "Si15": [-0.39, -3.03, 1.73], "O119": [3.43, 0.97, -1.22], "Hf169": [-1.24, 2.8, -2.55], "O181": [-2.69, -0.96, -2.83], "H124": [0.58, 3.96, -0.91], "Si6": [0.31, 4.21, 0.57], "Hf211": [-3.79, 0.73, -3.03], "Si7": [-1.28, -4.86, 0.56], "O167": [2.96, 2.21, -3.93], "Hf179": [-4.35, -2.47, -3.63]}, "end, those over 0.1 Å from the start": {"H239": [-0.8, -0.61, 0.06], "H238": [-0.1, -0.71, 1.06], "O116": [-1.37, -0.2, -0.65], "Si8": [0.86, -1.75, 0.43], "Si5": [-2.16, 1.04, 0.14], "O126": [0.6, -1.71, -1.17], "Hf153": [-0.59, -0.75, -2.6], "O152": [0.03, 1.2, -2.6], "Si13": [-0.65, 2.32, 1.57], "Si16": [2.37, -0.41, 1.63], "Si22": [0.88, 0.98, 2.88], "O123": [-2.72, 1.74, -1.25], "Si15": [-0.37, -3.21, 1.81], "O119": [3.45, 0.98, -1.24], "Si23": [-1.81, -1.75, 3.02], "Hf169": [-1.23, 2.83, -2.56], "O181": [-2.63, -0.9, -2.83], "H124": [0.59, 3.88, -0.92], "Si6": [0.32, 4.18, 0.55], "Si31": [-0.45, -0.35, 4.34], "Hf211": [-3.78, 0.75, -3.04], "Si7": [-1.28, -4.92, 0.55], "O167": [2.97, 2.22, -3.94], "Si14": [2.15, 5.03, 1.79], "Hf179": [-4.36, -2.46, -3.64]}}, "other_routes_in_r²SCAN": ["Its top lies 0.09 eV over the given one's."], "run_times": ["r²SCAN relaxation in our DFT code (237 atoms): 120 s on 16 vCPUs (AMD EPYC).", "r²SCAN single point with a search for lower states in our DFT code (237 atoms): 243 s on 16 vCPUs (AMD EPYC).", "sketches of the reaction's routes from a model of springs, 2 runs: 4 to 6 s each on 2 vCPUs (AMD EPYC).", "searches for saddles and their ends with a learned potential, and not DFT, 2 runs (239 atoms): 36 s each on one shared H100.", "r²SCAN single point in our DFT code, 8 runs (239 atoms): 50 to 171 s each on 16 vCPUs (AMD EPYC, Intel Xeon).", "r²SCAN relaxation of a reaction's end in our DFT code, 10 runs (239 atoms): 141 to 263 s each on 16 vCPUs (AMD EPYC, Intel Xeon).", "r²SCAN relaxation of a reaction's end in our DFT code, 6 runs (239 atoms): 14 to 20 s each on one H100.", "r²SCAN elastic band in our DFT code, 6 runs (239 atoms): 56 to 110 s each on one H100.", "r²SCAN single point with a search for lower states in our DFT code, 3 runs (239 atoms): 16 to 24 s each on one H100.", "HSE06 relaxation in our DFT code (237 atoms): 712 s on 16 vCPUs (AMD EPYC).", "HSE06 single point with a search for lower states in our DFT code (237 atoms): 1,194 s on 32 vCPUs (AMD EPYC).", "HSE06 relaxation of a reaction's end in our DFT code, 2 runs (239 atoms): 30 s each on one H100.", "HSE06 elastic band in our DFT code (239 atoms): 153 s on one H100.", "HSE06 single point with a search for lower states in our DFT code, 3 runs (239 atoms): 60 to 70 s each on one H100.", "HISS single point with a search for lower states in our DFT code, 3 runs (239 atoms): 80 to 82 s each on one H100.", "HISS single point with a search for lower states in our DFT code (237 atoms): 1,365 s on 32 vCPUs (AMD EPYC).", "RPBE single point with a search for lower states in our DFT code, 3 runs (239 atoms): 12 to 23 s each on one H100.", "RPBE single point with a search for lower states in our DFT code (237 atoms): 220 s on 16 vCPUs (AMD EPYC).", "r²SCAN+rVV10 single point with a search for lower states in our DFT code, 3 runs (239 atoms): 13 to 18 s each on one H100.", "r²SCAN+rVV10 single point with a search for lower states in our DFT code (237 atoms): 256 s on 16 vCPUs (AMD EPYC).", "r²SCAN displacements of hydrogen in our DFT code, 3 runs (239 atoms): 621 to 796 s each on 16 vCPUs (AMD EPYC 9755).", "search of the reaction's routes with the learned potential PET-MAD (239 atoms): 435 s on 16 vCPUs (Intel Xeon)."]}